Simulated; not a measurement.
{"material": "amorphous SiO₂/largely crystalline HfO₂ with an oxide layer of 50% Ba and 50% Th", "family": "dipole layers between amorphous silica and largely crystalline hafnia", "design": {"dopant": "Ba", "codopant": "Th", "share": 50}, "added_cations_1e14_per_cm2": {"Ba": 3.63, "Th": 3.63}, "method": "Learned potentials made this structure. NEP89 quenched the two films, and PET-MAD relaxed them, and then, with every mass set to 25 u, melted the middle of the stack at 5000 K, held it at 3200 K for 4.5 ps, cooled it to 1400 K in 9 ps and then to 100 K, and relaxed it. r²SCAN at 500 eV (PAW, Γ point, dipole correction) then relaxed it for up to 12 steps, towards 0.12 eV/Å. Atoms tagged 0 stayed where the potentials put them, and those tagged 2 moved as one body. The undoped stacks' and crystalline oxides' values were calculated beforehand in the DFT code, with the same PAW files. A threshold shift is the vacuum step of a blank, which is the same stack with a layer of HfO₂, less this stack's.", "check_against_measurements": "This method missed its check: for six elements, differences between mean shifts were 0.32 V off, where 0.25 was allowed and predicting no change gives 0.44. That supports a large change's direction, and not its size. The other quantities are unchecked. No measured shift was compared for Ba. No measured shift was compared for Th.", "limits": "There is no silicon channel, gate metal or fixed charge, and the layer was put at the interface by hand. The potentials have no explicit long-range electrostatics. PET-MAD's energies favour large dipoles more than r²SCAN's do, so it probably exaggerates differences between layers. The slab's free faces can set its gap. The melt's height is fixed by an assumed volume for each oxide, which the added thickness mostly repeats.", "note": "This is one small glass. Its step scatters from glass to glass by 0.6 to 1.2 V, depending on the layer, so only the mean of many is a prediction. A state's shares are as the DFT code divides it among the atoms, and another division would give other shares.", "zero_of_the_shifts": "The blank only adds HfO₂ to HfO₂, which should shift nothing, yet its vacuum step lies 0.26 ± 0.05 V from that of the stack with no layer, for an unknown cause. So the zero of these shifts is unsure by about that much, and those from the blank were mostly more negative than the measured ones.", "threshold_shift_of_all_cells_V": {"mean": -1.018, "standard_error": 0.074, "cells": 128, "mean_from_the_stack_with_no_layer": -0.753}, "r2SCAN": {"vacuum_step_hafnia_less_silica_eV": 0.075, "slab_gap_eV": 4.087, "highest_filled_state_shares": {"Si": 0.0, "O": 0.96, "Hf": 0.04, "Ba": 0.0, "Th": 0.0}, "lowest_empty_state_shares": {"Si": 0.18, "O": 0.64, "Hf": 0.09, "Ba": 0.03, "Th": 0.06}, "threshold_shift_V": -0.927, "largest_force_left_eV_per_angstrom": 0.114, "dopants": {"Ba": {"effective_coordination_number": 6.27, "oxygen_bond_angstrom": 2.754, "share_of_its_oxygens_on_Si": 0.73, "share_of_its_oxygens_on_Hf": 0.27}, "Th": {"effective_coordination_number": 5.23, "oxygen_bond_angstrom": 2.319, "share_of_its_oxygens_on_Si": 0.37, "share_of_its_oxygens_on_Hf": 0.58}}, "Si_O_Si_bridges": 42, "oxygens_on_one_Si": 12, "O_O_bonds": 0}, "structure_from_the_learned_potentials": {"cell_angstrom": [10.5, 10.5, 30.0], "elements": "Si O Si O O O O O O Si O O O O Si Si O Si O Si O O O O Si O Si Si O O Si O O Si Si Si O O O Si O Si O O O Si Si Si Si O O O O O O O O O O O Si Si O O Si O O Si O O O O O O O Hf Hf O O Hf O O O Hf O O Hf O Hf O O Hf O Hf O O Hf Hf O O Hf O O Hf O O O O Hf Hf Hf O O O O O Hf O Hf O O O O O O O O Hf Hf O O O Hf Hf Hf O O O O O O Hf Hf O O Ba O O Th O Th Th Ba Ba O O Th O O O O O O Ba", "tags": "00010100001101010001111001111001111101100101001000011001000111011110001111212111112121212121211111221211212122221112212222211211122122121222122211111111111111111111", "positions_angstrom": [[9.522, 5.212, 6.61], [1.116, 10.161, 7.82], [8.882, 2.516, 6.603], [2.761, 0.147, 9.735], [2.77, 6.05, 5.777], [6.878, 0.086, 13.386], [8.828, 3.955, 5.826], [6.67, 3.954, 9.176], [2.35, 8.626, 5.895], [1.227, 9.735, 6.231], [2.317, 0.372, 14.252], [0.326, 5.51, 11.965], [7.623, 1.512, 6.336], [4.145, 8.318, 10.204], [9.323, 7.994, 6.549], [3.326, 4.454, 9.347], [2.025, 3.406, 5.515], [4.542, 7.228, 9.06], [2.175, 1.933, 7.566], [2.777, 9.2, 10.516], [0.502, 0.401, 12.139], [0.678, 1.662, 9.69], [3.022, 9.44, 12.119], [5.944, 7.46, 8.242], [6.15, 8.318, 6.862], [6.501, 7.951, 12.599], [9.341, 5.821, 11.377], [10.376, 8.179, 9.582], [2.219, 8.238, 14.257], [8.635, 5.38, 7.977], [1.447, 2.0, 6.108], [6.04, 5.565, 13.652], [6.072, 2.212, 11.149], [7.158, 6.767, 13.533], [10.455, 1.49, 11.142], [1.251, 4.207, 11.663], [1.71, 0.561, 5.388], [4.193, 3.13, 9.684], [7.486, 7.38, 14.981], [3.375, 7.465, 6.346], [9.518, 6.581, 5.767], [7.363, 9.369, 12.436], [7.717, 8.217, 6.442], [4.269, 5.767, 9.757], [3.365, 7.484, 7.971], [2.111, 4.739, 6.491], [3.116, 9.544, 13.848], [8.258, 4.146, 8.953], [6.875, 0.624, 7.502], [3.033, 4.495, 7.787], [9.944, 7.774, 8.056], [7.259, 9.739, 10.828], [0.19, 2.97, 11.788], [5.924, 9.937, 6.954], [8.842, 2.826, 8.201], [9.811, 9.625, 9.954], [4.935, 7.755, 5.89], [0.576, 4.932, 6.989], [10.242, 9.147, 5.861], [1.464, 8.278, 10.099], [8.421, 10.43, 9.955], [5.788, 2.662, 9.661], [5.98, 1.523, 8.494], [9.545, 7.126, 10.476], [5.095, 4.761, 14.807], [8.839, 4.562, 10.438], [8.336, 5.997, 12.64], [1.67, 0.915, 8.718], [10.326, 1.927, 6.231], [8.086, 10.448, 8.347], [1.924, 4.424, 10.157], [3.783, 5.672, 15.011], [2.95, 1.276, 18.711], [1.317, 1.25, 20.89], [1.403, 4.668, 24.608], [1.61, 10.118, 19.122], [8.409, 6.113, 23.078], [0.673, 3.67, 19.548], [0.426, 2.574, 16.689], [8.648, 9.955, 19.287], [5.893, 4.572, 16.186], [3.328, 4.142, 19.863], [6.652, 2.277, 22.602], [9.946, 2.397, 20.34], [1.397, 2.224, 24.545], [10.375, 6.366, 18.427], [3.152, 3.52, 24.184], [1.383, 6.307, 20.914], [6.653, 3.527, 24.188], [5.589, 9.016, 17.421], [4.906, 9.918, 24.605], [3.014, 2.327, 20.422], [10.15, 7.52, 22.587], [6.912, 5.128, 20.316], [8.452, 9.955, 17.258], [1.618, 9.291, 17.372], [9.353, 1.384, 16.867], [7.243, 3.819, 17.394], [6.656, 10.247, 22.791], [8.409, 9.925, 24.602], [6.736, 1.958, 20.479], [3.156, 4.991, 22.793], [5.135, 5.977, 20.897], [4.768, 10.371, 18.618], [10.153, 10.246, 22.781], [6.174, 3.384, 19.195], [3.151, 2.27, 22.597], [4.917, 3.275, 14.165], [4.907, 0.861, 23.082], [10.156, 8.774, 24.171], [1.404, 0.858, 23.07], [10.145, 2.274, 22.591], [3.371, 9.361, 19.626], [8.86, 2.87, 18.406], [8.496, 6.131, 20.992], [8.405, 2.232, 24.554], [4.907, 6.109, 23.081], [10.334, 7.805, 15.772], [3.158, 8.772, 24.175], [6.667, 7.525, 22.596], [3.16, 7.518, 22.592], [3.158, 10.243, 22.784], [4.9, 4.67, 24.613], [7.253, 5.65, 18.476], [10.187, 0.799, 18.802], [1.406, 7.477, 24.54], [4.798, 1.353, 20.827], [3.242, 6.069, 20.15], [0.043, 4.308, 17.709], [8.416, 7.481, 24.553], [6.656, 4.998, 22.799], [8.49, 0.857, 20.912], [8.404, 0.865, 23.076], [1.406, 6.104, 23.074], [10.107, 7.152, 20.307], [4.899, 2.227, 24.558], [8.861, 4.864, 16.607], [4.912, 7.478, 24.551], [8.406, 4.675, 24.609], [10.155, 4.991, 22.788], [6.689, 0.296, 19.271], [6.662, 8.775, 24.181], [10.152, 3.521, 24.18], [1.407, 9.918, 24.595], [8.162, 3.47, 20.827], [3.73, 1.892, 12.333], [1.547, 5.017, 16.685], [4.913, 0.956, 16.889], [2.048, 7.16, 16.542], [2.485, 4.105, 12.641], [6.288, 10.226, 15.743], [0.084, 9.598, 14.073], [3.583, 6.522, 12.637], [7.542, 2.655, 13.224], [7.533, 2.079, 16.227], [0.082, 9.083, 20.058], [8.565, 7.179, 17.03], [3.166, 6.755, 18.383], [9.564, 0.704, 14.988], [8.854, 1.316, 10.755], [8.426, 8.031, 19.223], [4.604, 9.452, 14.374], [8.879, 8.969, 12.827], [2.942, 2.629, 16.228]]}, "structure_after_r2SCAN": {"cell_angstrom": [10.5, 10.5, 30.0], "elements": "Si O Si O O O O O O Si O O O O Si Si O Si O Si O O O O Si O Si Si O O Si O O Si Si Si O O O Si O Si O O O Si Si Si Si O O O O O O O O O O O Si Si O O Si O O Si O O O O O O O Hf Hf O O Hf O O O Hf O O Hf O Hf O O Hf O Hf O O Hf Hf O O Hf O O Hf O O O O Hf Hf Hf O O O O O Hf O Hf O O O O O O O O Hf Hf O O O Hf Hf Hf O O O O O O Hf Hf O O Ba O O Th O Th Th Ba Ba O O Th O O O O O O Ba", "tags": "00010100001101010001111001111001111101100101001000011001000111011110001111212111112121212121211111221211212122221112212222211211122122121222122211111111111111111111", "positions_angstrom": [[9.522, 5.212, 6.61], [1.116, 10.161, 7.82], [8.882, 2.516, 6.603], [2.78, 0.152, 9.705], [2.77, 6.05, 5.777], [6.632, -0.132, 13.234], [8.828, 3.955, 5.826], [6.67, 3.954, 9.176], [2.35, 8.626, 5.895], [1.227, 9.735, 6.231], [2.379, 0.166, 14.254], [0.358, 5.378, 12.011], [7.623, 1.512, 6.336], [4.171, 8.345, 10.161], [9.323, 7.994, 6.549], [3.321, 4.431, 9.349], [2.025, 3.406, 5.515], [4.542, 7.228, 9.06], [2.175, 1.933, 7.566], [2.785, 9.197, 10.471], [0.55, 0.225, 12.066], [0.64, 1.616, 9.675], [3.057, 9.407, 12.052], [5.944, 7.46, 8.242], [6.15, 8.318, 6.862], [6.427, 7.756, 12.33], [9.407, 5.724, 11.371], [10.399, 8.132, 9.581], [2.075, 8.032, 13.983], [8.635, 5.38, 7.977], [1.447, 2.0, 6.108], [6.002, 5.405, 13.424], [6.105, 2.172, 11.132], [7.084, 6.634, 13.34], [10.481, 1.375, 11.157], [1.297, 4.092, 11.671], [1.71, 0.561, 5.388], [4.208, 3.124, 9.68], [7.317, 7.325, 14.776], [3.375, 7.465, 6.346], [9.518, 6.581, 5.767], [7.233, 9.218, 12.275], [7.717, 8.217, 6.442], [4.255, 5.763, 9.739], [3.365, 7.484, 7.971], [2.111, 4.739, 6.491], [3.072, 9.321, 13.762], [8.258, 4.146, 8.953], [6.875, 0.624, 7.502], [3.033, 4.495, 7.787], [9.944, 7.774, 8.056], [7.182, 9.67, 10.694], [0.252, 2.842, 11.818], [5.924, 9.937, 6.954], [8.842, 2.826, 8.201], [9.786, 9.551, 9.949], [4.935, 7.755, 5.89], [0.576, 4.932, 6.989], [10.242, 9.147, 5.861], [1.492, 8.262, 10.049], [8.414, 10.378, 9.945], [5.801, 2.654, 9.666], [5.98, 1.523, 8.494], [9.658, 7.024, 10.473], [5.108, 4.622, 14.645], [8.898, 4.494, 10.414], [8.369, 5.926, 12.591], [1.67, 0.915, 8.718], [10.326, 1.927, 6.231], [8.086, 10.448, 8.347], [1.909, 4.382, 10.137], [3.823, 5.572, 14.868], [2.86, 0.896, 18.403], [1.248, 0.818, 20.567], [1.36, 4.263, 24.261], [1.549, 9.744, 18.808], [8.365, 5.708, 22.731], [0.762, 3.165, 19.244], [0.378, 2.197, 16.384], [8.605, 9.562, 18.963], [6.054, 4.526, 15.933], [3.334, 3.789, 19.526], [6.608, 1.873, 22.255], [9.909, 1.991, 20.039], [1.353, 1.82, 24.198], [10.365, 5.969, 18.113], [3.108, 3.116, 23.837], [1.328, 5.889, 20.58], [6.61, 3.122, 23.841], [5.537, 8.617, 17.29], [4.863, 9.514, 24.258], [2.888, 1.996, 20.073], [10.107, 7.115, 22.24], [6.874, 4.743, 20.028], [8.443, 9.581, 16.92], [1.545, 8.93, 17.04], [9.29, 1.061, 16.602], [7.234, 3.487, 17.129], [6.613, 9.842, 22.444], [8.366, 9.52, 24.255], [6.691, 1.578, 20.147], [3.113, 4.586, 22.446], [5.103, 5.608, 20.573], [4.697, 10.024, 18.414], [10.109, 9.842, 22.434], [6.151, 3.031, 18.872], [3.108, 1.865, 22.25], [4.898, 3.114, 14.101], [4.863, 0.457, 22.735], [10.113, 8.369, 23.824], [1.36, 0.454, 22.723], [10.102, 1.869, 22.244], [3.269, 8.98, 19.36], [8.872, 2.564, 18.117], [8.472, 5.74, 20.66], [8.361, 1.827, 24.207], [4.863, 5.705, 22.734], [10.264, 7.429, 15.45], [3.114, 8.368, 23.828], [6.623, 7.121, 22.249], [3.116, 7.114, 22.245], [3.115, 9.838, 22.437], [4.857, 4.266, 24.266], [7.304, 5.283, 18.22], [10.119, 0.426, 18.487], [1.362, 7.072, 24.193], [4.729, 0.969, 20.418], [3.208, 5.71, 19.853], [0.072, 3.923, 17.428], [8.372, 7.077, 24.206], [6.612, 4.593, 22.452], [8.455, 0.462, 20.583], [8.361, 0.461, 22.729], [1.362, 5.7, 22.727], [10.079, 6.772, 19.999], [4.856, 1.823, 24.211], [8.89, 4.492, 16.296], [4.868, 7.073, 24.204], [8.362, 4.271, 24.262], [10.112, 4.587, 22.441], [6.689, -0.047, 18.922], [6.618, 8.37, 23.834], [10.108, 3.117, 23.833], [1.364, 9.514, 24.248], [8.129, 3.075, 20.515], [3.798, 1.728, 12.279], [1.55, 4.614, 16.375], [4.86, 0.538, 16.665], [2.014, 6.778, 16.241], [2.58, 3.982, 12.57], [6.251, 9.754, 15.585], [0.006, 9.303, 13.966], [3.653, 6.455, 12.496], [7.615, 2.37, 13.286], [7.459, 1.775, 15.989], [0.034, 8.698, 19.73], [8.534, 6.742, 16.754], [3.092, 6.397, 18.097], [9.439, 0.492, 14.681], [8.864, 1.22, 10.797], [8.398, 7.642, 18.893], [4.514, 8.925, 14.286], [8.747, 8.856, 12.689], [2.928, 2.238, 16.012]]}, "run_times": ["melt and quench of 2 cells with the learned potential PET-MAD, 64 runs (164 atoms): 2,105 to 6,146 s each on 4 vCPUs (AMD EPYC, Intel Xeon).", "r²SCAN relaxation, 128 runs (164 atoms): 163 to 2,644 s each on 16 vCPUs (AMD EPYC, Intel Xeon).", "HSE06 single point, 4 runs (164 atoms): 470 to 730 s each on 16 vCPUs (AMD EPYC, Intel Xeon)."]}